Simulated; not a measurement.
{"formula": "UNiB4", "space_group": "I4/mmm", "property": "a calculation that gave no result", "of": {"calculation": "the Raman spectrum"}, "method": {"name": "the Raman spectrum, for the crystal as relaxed in r²SCAN", "program": "dft"}, "notes": ["The remaining notes are on the crystal's structure and ground state.", "A partly filled 5f shell has several states in r²SCAN, and a calculation can end in one that is up to 0.1 eV per atom above the lowest, with another gap and another ranking of the magnetic orders. In our tests, r²SCAN's volumes for metals with moments on uranium ran from 4% too small to 7% too large.", "DFT can miss strong correlation in the 5f bands of uranium, so the real states at the Fermi level may be quite different.", "r²SCAN can give a metal moments that are too large, or that the real one lacks, and can choose the wrong order."], "caution": "The crystal's structure or ground state is in some doubt; see the notes after the results.", "structure": {"cell": {"a": 7.499, "c": 8.511}, "sites": [["U", "4d", 0, 0.5, 0.25], ["U", "4e", 0, 0, 0.3021], ["Ni", "8i", 0.2254, 0, 0], ["B", "16l", 0.2244, 0.3887, 0], ["B", "16m", 0.2307, 0.2307, 0.1539]], "relaxed_in": "r²SCAN", "starting_structure": "a calculated one from the Materials Project"}, "ground_state": {"method": "r²SCAN", "program": "dft", "energy_above_hull_meV_per_atom": 0, "magnetic_order": "antiferromagnetic"}, "notes_on_the_results": {"notes": ["The electrons, or their response, did not reach self-consistency.", "The remaining notes are on the crystal's structure and ground state.", "Learned potentials relaxed some other structures of this formula and put them higher, and DFT didn't calculate them, so one may still be lower.", "The ground state's moments on uranium are the spins alone, without the orbital moments that spin–orbit coupling brings. The real moments on uranium, and their order, may be quite different, and in many such metals they vanish.", "In its magnetic order, a distortion shifts atoms by up to 0.01 Å, which is averaged out in the structure that is given."]}, "run_times": {"this_calculation": ["r²SCAN finite-difference Γ-point phonons with their ground state, with its SCF unconverged, 2 runs (48 atoms, 200 k-points, spin-polarised): 62 min to 3.0 h each on 16 vCPUs (Intel Xeon)."]}}